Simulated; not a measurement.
{"formula": "CsYbCoS3", "space_group": "Cmcm", "property": "a calculation that gave no result", "of": {"calculation": "the dielectric response"}, "method": {"name": "the dielectric response, for the crystal as relaxed in r²SCAN+rVV10", "program": "dft"}, "notes": ["The remaining notes are on the crystal's structure and ground state.", "r²SCAN binds trivalent Yb too weakly, by about 0.6 eV for each Yb atom beyond its usual error, and divalent YbCl₂ by 0.4, in our tests against measurement. It also puts Yb's filled 4f levels too high, which narrows the gap of a compound of divalent Yb or closes it.", "r²SCAN+rVV10 can give a metal moments that are too large, or that the real one lacks, and can choose the wrong order."], "caution": "The crystal's structure or ground state is in some doubt; see the notes after the results.", "structure": {"cell": {"a": 3.918, "b": 15.216, "c": 10.36}, "sites": [["Cs", "4c", 0, 0.263, 0.25], ["Yb", "4a", 0, 0, 0], ["Co", "4c", 0, 0.5372, 0.25], ["S", "4c", 0, 0.9527, 0.25], ["S", "8f", 0, 0.386, 0.5639]], "relaxed_in": "r²SCAN+rVV10", "starting_structure": "a calculated one from the Materials Project"}, "ground_state": {"method": "r²SCAN+rVV10", "program": "dft", "energy_above_hull_meV_per_atom": 0, "magnetic_order": "antiferromagnetic"}, "notes_on_the_results": {"notes": ["It was stopped before it finished.", "Perturbation theory here doesn't take r²SCAN+rVV10 with spin. So this calculation moves atoms for the vibrations and the Born charges, and takes the electronic permittivity from HSE06, or failing that from PBEsol. It also repeats the whole in PBEsol, for comparison. But where the gap on the k-mesh is under 0.3 eV, it first relaxes the crystal again, with a U or in PBEsol, and in PBEsol perturbation theory gives everything.", "The remaining notes are on the crystal's structure and ground state.", "With an open 4f shell on Yb, the crystal may really have a gap: in our tests r²SCAN left none in NaYbS₂, to which HSE06 gave 2.2 eV."]}, "run_times": {"this_calculation": ["r²SCAN+U+rVV10 single point, 4 runs (24 atoms, spin-polarised): from 2.2 min (16 k-points) to 5.0 min (64 k-points) on 16 vCPUs (AMD EPYC), summing to 16 min.", "r²SCAN+U+rVV10 single point, 2 runs (24 atoms, 8 k-points, spin-polarised, light settings): 97 s to 2.2 min each on 4 vCPUs (AMD EPYC).", "r²SCAN+U+rVV10 search for the lowest filling of the orbitals, 2 runs (24 atoms, 4 k-points, spin-polarised, light settings): 1.8 to 5.6 min each on 4 vCPUs (AMD EPYC).", "r²SCAN+U+rVV10 relaxation (24 atoms, 60 k-points, spin-polarised, 6 steps): 12 min on 16 vCPUs (AMD EPYC).", "PBEsol+U single point, 4 runs (24 atoms, spin-polarised): from 33 s (8 k-points, light settings) to 12 min (16 k-points) on 4 vCPUs (AMD EPYC), summing to 15 min.", "PBEsol+U single point, 2 runs (24 atoms, spin-polarised): 88 s (60 k-points) and 1.8 min (64 k-points) on 16 vCPUs (AMD EPYC).", "PBEsol+U search for the lowest filling of the orbitals, 2 runs (24 atoms, 4 k-points, spin-polarised, light settings): 5.2 to 6.5 min each on 4 vCPUs (AMD EPYC).", "PBEsol+U relaxation (24 atoms, 36 k-points, spin-polarised, 5 steps): 3.7 min on 16 vCPUs (AMD EPYC).", "PBEsol+U single point with band energies, 2 runs (24 atoms, 60 k-points, spin-polarised): 2.4 min (bands at 55 k-points) and 3.2 min (bands at 87 k-points) on 16 vCPUs (AMD EPYC).", "PBEsol+U DFPT Γ-point phonons, permittivity and Born charges with their ground state, unfinished (24 atoms, 60 k-points, spin-polarised): 13 h on 16 vCPUs (AMD EPYC).", "Together these used 213 vCPU-hours."]}}